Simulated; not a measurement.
{"formula": "Ba2Sb2O5", "space_group": "P2_1/c", "property": "effective masses", "method": {"name": "r²SCAN without spin–orbit coupling or phonons, as the bare bands' conductivity masses, averaged over each edge's carriers at 300 K", "program": "The DFT code and BoltzTraP2 26.3.1", "known_error": "In our tests against HSE06 with spin–orbit coupling, r²SCAN's mean masses were 8% off for the electrons of 12 semiconductors and 13% off for the holes of nine, which were mostly too light."}, "notes": ["A carrier's mass is the harmonic mean over directions.", "The distance to the next band is the least at one k-point, among the states within 0.1 eV of the edge.", "Coordinates of k are in the reciprocal axes of the conventional cell.", "The remaining notes are on the crystal's structure and ground state.", "The gap in r²SCAN is typically 20 to 30% too narrow, by our tests."], "caution": "The crystal's structure or ground state is in some doubt; see the notes after the results.", "structure": {"cell": {"a": 7.213, "b": 7.579, "c": 5.968, "beta": 95.42}, "sites": [["Ba", "4e", 0.3572, 0.0764, 0.2391], ["Sb", "4e", 0.1365, 0.6149, 0.242], ["O", "2a", 0, 0, 0], ["O", "4e", 0.3087, 0.0808, 0.7179], ["O", "4e", 0.3145, 0.7409, 0.4568]], "relaxed_in": "r²SCAN", "starting_structure": "a guess, made by putting other elements into another crystal's structure, and relaxing or resizing it with learned potentials"}, "values": {"electron_mass_mₑ": 0.62, "electron_masses_by_direction_mₑ": {"at 3° from the normal to the ab plane": 0.41, "at 3° from a": 0.78, "along b": 0.93}, "electron_density_of_states_mass_mₑ": 0.64, "effective_density_of_conduction_states_at_300_K_per_cm3": 1.3e+19, "conduction_bottom_at": "zone-boundary point k = (0.5, 0, 0)", "distance_to_the_next_conduction_band_eV": 1.01, "hole_mass_mₑ": 1.9, "hole_masses_by_direction_mₑ": {"along c": 1.3, "along b": 1.3, "normal to the bc plane": 19}, "hole_density_of_states_mass_mₑ": 3.8, "effective_density_of_valence_states_at_300_K_per_cm3": 1.9e+20, "valence_top_at": "zone-boundary point k = (0.5, 0, 0)", "distance_to_the_next_valence_band_eV": 0.0}, "ground_state": {"method": "r²SCAN", "program": "dft", "energy_above_hull_meV_per_atom": 52, "magnetic_order": "none"}, "notes_on_the_results": {"notes": ["The remaining notes are on the crystal's structure and ground state.", "The crystal lies 52 meV per atom above another structure of this formula, one from the Materials Project in space group Pnma."]}, "run_times": {"this_property": ["r²SCAN single point with band energies, 5 runs (18 atoms, 36 k-points): from 8 s (bands at 55 k-points) to 31 s (bands at 320 k-points) on 16 vCPUs (AMD EPYC), summing to 1.7 min.", "BoltzTraP2, band interpolation and Boltzmann transport (18 atoms, 3 bands, 558 irreducible k-points): 5 s on 4 vCPUs (AMD EPYC).", "Together these used 27 vCPU-minutes."]}}